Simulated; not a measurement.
{"material": "amorphous SiO₂/largely crystalline HfO₂ with an oxide layer of 75% Ac and 25% Pm", "family": "dipole layers between amorphous silica and largely crystalline hafnia", "design": {"dopant": "Ac", "codopant": "Pm", "share": 25}, "added_cations_1e14_per_cm2": {"Ac": 5.44, "Pm": 1.81}, "method": "Learned potentials made this structure. NEP89 quenched the two films, and PET-MAD relaxed them, and then, with every mass set to 25 u, melted the middle of the stack at 5000 K, held it at 3200 K for 4.5 ps, cooled it to 1400 K in 9 ps and then to 100 K, and relaxed it. r²SCAN in our DFT code at 500 eV (PAW, Γ point, dipole correction) then relaxed it for up to 12 steps, towards 0.12 eV/Å. Atoms tagged 0 stayed where the potentials put them, and those tagged 2 moved as one body. The undoped stacks' and crystalline oxides' values were calculated beforehand in our DFT code, with the same PAW files. A threshold shift is the vacuum step of a blank, which is the same stack with a layer of HfO₂, less this stack's. The learned potential is poor for open 4f shells, so it melted La in place of Pm, and only the DFT relaxation tells the two apart. There Pm is trivalent, with its 4f electrons held in the core, so their levels are left out of the gap.", "check_against_measurements": "This method missed its check: for six elements, differences between mean shifts were 0.32 V off, where 0.25 was allowed and predicting no change gives 0.44. That supports a large change's direction, and not its size. The other quantities are unchecked. No measured shift was compared for Ac. No measured shift was compared for Pm.", "limits": "There is no silicon channel, gate metal or fixed charge, and the layer was put at the interface by hand. The potentials have no explicit long-range electrostatics. PET-MAD's energies favour large dipoles more than r²SCAN's do, so it probably exaggerates differences between layers. The slab's free faces can set its gap. The melt's height is fixed by an assumed volume for each oxide, which the added thickness mostly repeats.", "note": "This is one small glass. Its step scatters from glass to glass by 0.6 to 1.2 V, depending on the layer, so only the mean of many is a prediction. A state's shares are as our DFT code divides it among the atoms, and another division would give other shares.", "caution": "Some of these results are doubtful; see the notes after them.", "zero_of_the_shifts": "The blank only adds HfO₂ to HfO₂, which should shift nothing, yet its vacuum step lies 0.26 ± 0.05 V from that of the stack with no layer, for an unknown cause. So the zero of these shifts is unsure by about that much, and those from the blank were mostly more negative than the measured ones.", "threshold_shift_of_all_cells_V": {"mean": -0.536, "standard_error": 0.059, "cells": 127, "mean_from_the_stack_with_no_layer": -0.267}, "r2SCAN": {"vacuum_step_hafnia_less_silica_eV": 0.051, "slab_gap_eV": 4.101, "highest_filled_state_shares": {"Si": 0.0, "O": 0.95, "Hf": 0.04, "Ac": 0.0, "Pm": 0.0}, "lowest_empty_state_shares": {"Si": 0.17, "O": 0.7, "Hf": 0.05, "Ac": 0.05, "Pm": 0.03}, "threshold_shift_V": -1.903, "largest_force_left_eV_per_angstrom": 0.058, "dopants": {"Ac": {"effective_coordination_number": 6.03, "oxygen_bond_angstrom": 2.551, "share_of_its_oxygens_on_Si": 0.24, "share_of_its_oxygens_on_Hf": 0.76}, "Pm": {"effective_coordination_number": 5.34, "oxygen_bond_angstrom": 2.366, "share_of_its_oxygens_on_Si": 0.55, "share_of_its_oxygens_on_Hf": 0.55}}, "Si_O_Si_bridges": 44, "oxygens_on_one_Si": 8, "O_O_bonds": 0}, "structure_from_the_learned_potentials": {"cell_angstrom": [10.5, 10.5, 30.0], "elements": "Si Si Si O O O O O Si O O O O O O O O O Si O Si O O O Si O O O O O Si O Si O O Si Si O Si Si Si O O O Si O O O Si O O Si O Si Si O O O O O O O O Si O O O Si Si O Si Si Hf O O Hf Hf O Hf O O O O O O Hf O Hf O Hf Hf O O Hf Hf O O O O Hf O O Hf O O O O Hf Hf Hf O Hf O O O O O Hf O O O O O Hf O Hf Hf O Hf O O O Hf O Hf O O O O O Hf O O O Ac Ac O O Pm Ac O Ac O O O O Ac O O O Pm O Ac O", "tags": "10100011001001011011010010101011010110001111011001101101000110010101100012212221222112122222121212221112112111221111212111212122111122222121112111111111111111111111", "positions_angstrom": [[5.965, 9.299, 10.873], [5.356, 6.507, 5.951], [5.552, 1.547, 9.256], [4.18, 5.397, 5.79], [1.628, 4.806, 5.719], [1.114, 8.47, 7.885], [5.103, 2.535, 10.465], [5.254, 4.228, 12.395], [8.049, 5.33, 6.163], [6.78, 2.412, 8.616], [0.084, 1.361, 10.868], [6.089, 2.103, 6.099], [2.906, 4.525, 8.014], [0.26, 1.665, 13.551], [0.042, 10.028, 6.087], [10.215, 4.289, 11.364], [7.575, 3.45, 11.395], [6.75, 5.894, 5.358], [3.214, 5.539, 9.264], [7.436, 9.225, 11.513], [1.043, 8.726, 6.293], [5.588, 8.082, 9.817], [2.514, 9.02, 5.734], [9.442, 9.755, 8.419], [0.14, 2.1, 9.412], [4.476, 9.098, 7.637], [4.827, 9.182, 12.03], [7.927, 3.803, 6.671], [4.187, 6.601, 12.556], [8.487, 1.21, 6.868], [1.291, 4.058, 10.902], [1.295, 3.196, 9.536], [0.017, 8.71, 9.043], [10.387, 9.23, 12.661], [3.513, 2.834, 6.078], [1.067, 1.621, 12.188], [8.838, 3.893, 10.525], [0.571, 7.324, 5.633], [4.574, 1.642, 6.451], [4.758, 7.742, 8.471], [6.023, 2.965, 11.705], [2.038, 0.327, 12.104], [5.894, 0.152, 9.963], [6.26, 1.781, 12.748], [0.358, 5.767, 6.072], [9.2, 2.832, 9.372], [0.908, 9.101, 10.339], [5.62, 6.753, 7.534], [9.351, 6.058, 8.597], [2.066, 5.397, 10.45], [8.564, 5.283, 9.776], [4.083, 9.208, 6.057], [4.61, 5.381, 10.127], [3.965, 8.186, 13.01], [9.804, 0.37, 7.291], [9.707, 7.382, 9.467], [4.896, 7.964, 5.332], [0.142, 5.61, 7.692], [4.504, 1.344, 8.055], [6.9, 2.792, 15.015], [6.65, 6.251, 11.904], [0.369, 1.413, 7.995], [4.37, 0.25, 5.633], [5.169, 5.727, 11.626], [9.456, 5.36, 5.336], [4.346, 8.361, 14.561], [3.315, 7.041, 8.638], [1.306, 9.356, 11.926], [5.882, 1.626, 14.38], [8.207, 6.273, 7.484], [3.06, 4.377, 6.391], [7.349, 2.369, 7.08], [8.228, 7.234, 20.273], [9.886, 5.185, 24.612], [6.39, 7.992, 24.667], [10.108, 0.244, 17.102], [1.14, 9.143, 24.236], [9.888, 10.435, 24.613], [8.137, 3.892, 24.241], [0.492, 2.422, 17.269], [1.138, 7.673, 22.846], [1.137, 5.149, 22.654], [2.887, 5.185, 24.607], [0.778, 0.36, 18.79], [0.714, 6.186, 18.636], [2.888, 1.309, 23.137], [9.204, 9.13, 20.236], [8.14, 9.142, 24.24], [6.385, 2.742, 24.668], [6.387, 1.306, 23.143], [1.138, 3.893, 24.235], [8.136, 2.421, 22.854], [3.297, 1.321, 17.634], [2.889, 6.559, 23.137], [7.07, 5.565, 17.898], [4.647, 10.398, 22.655], [2.061, 8.649, 19.751], [2.889, 7.995, 24.663], [4.644, 5.149, 22.656], [4.639, 3.893, 24.238], [5.408, 5.509, 19.119], [5.141, 9.878, 18.702], [3.99, 4.869, 17.777], [8.139, 7.672, 22.851], [1.254, 10.317, 16.065], [6.573, 3.078, 18.505], [8.137, 5.146, 22.657], [0.983, 10.035, 20.576], [9.078, 7.256, 15.568], [7.717, 2.354, 16.958], [4.641, 7.673, 22.849], [9.886, 1.307, 23.14], [2.415, 1.048, 20.69], [8.645, 4.269, 17.021], [8.48, 0.969, 18.413], [6.472, 6.855, 21.115], [8.137, 10.397, 22.658], [5.102, 1.377, 18.604], [6.388, 5.183, 24.615], [9.666, 8.762, 16.917], [6.494, 1.373, 20.763], [2.869, 6.286, 20.984], [1.137, 10.398, 22.653], [0.31, 4.574, 17.432], [9.891, 7.994, 24.664], [8.288, 0.424, 20.343], [4.642, 9.143, 24.238], [1.136, 2.422, 22.846], [1.123, 5.56, 20.504], [8.137, 5.297, 19.576], [6.075, 1.096, 16.924], [9.996, 6.557, 21.072], [6.39, 6.556, 23.141], [4.639, 2.423, 22.848], [9.888, 6.558, 23.139], [6.389, 10.433, 24.616], [2.89, 10.435, 24.606], [8.69, 5.944, 14.007], [2.886, 2.745, 24.662], [0.992, 3.824, 19.497], [1.997, 2.113, 19.001], [2.265, 4.268, 16.868], [9.889, 2.744, 24.665], [9.926, 1.168, 21.035], [4.496, 7.881, 19.972], [1.626, 8.051, 17.328], [8.418, 8.626, 14.302], [7.253, 6.743, 16.154], [6.635, 5.105, 14.446], [6.264, 4.01, 20.76], [7.222, 7.536, 18.565], [8.762, 7.329, 12.064], [6.474, 0.134, 14.554], [8.898, 1.096, 15.781], [4.354, 1.915, 14.629], [0.216, 6.174, 16.111], [2.174, 1.896, 15.438], [3.639, 6.857, 17.779], [3.892, 3.197, 19.206], [2.389, 8.35, 12.568], [8.663, 0.263, 13.515], [5.5, 4.823, 16.538], [5.948, 9.128, 16.293], [1.901, 3.054, 12.03]]}, "structure_after_r2SCAN": {"cell_angstrom": [10.5, 10.5, 30.0], "elements": "Si Si Si O O O O O Si O O O O O O O O O Si O Si O O O Si O O O O O Si O Si O O Si Si O Si Si Si O O O Si O O O Si O O Si O Si Si O O O O O O O O Si O O O Si Si O Si Si Hf O O Hf Hf O Hf O O O O O O Hf O Hf O Hf Hf O O Hf Hf O O O O Hf O O Hf O O O O Hf Hf Hf O Hf O O O O O Hf O O O O O Hf O Hf Hf O Hf O O O Hf O Hf O O O O O Hf O O O Ac Ac O O Pm Ac O Ac O O O O Ac O O O Pm O Ac O", "tags": "10100011001001011011010010101011010110001111011001101101000110010101100012212221222112122222121212221112112111221111212111212122111122222121112111111111111111111111", "positions_angstrom": [[5.892, 9.283, 10.91], [5.356, 6.507, 5.951], [5.544, 1.54, 9.268], [4.18, 5.397, 5.79], [1.628, 4.806, 5.719], [1.114, 8.47, 7.885], [5.054, 2.548, 10.432], [5.174, 4.164, 12.428], [8.049, 5.33, 6.163], [6.78, 2.412, 8.616], [-0.006, 1.331, 10.799], [6.089, 2.103, 6.099], [2.906, 4.525, 8.014], [-0.102, 1.606, 13.467], [0.042, 10.028, 6.087], [10.131, 4.318, 11.332], [7.5, 3.429, 11.348], [6.75, 5.894, 5.358], [3.172, 5.538, 9.28], [7.337, 9.219, 11.598], [1.043, 8.726, 6.293], [5.59, 8.087, 9.799], [2.514, 9.02, 5.734], [9.442, 9.755, 8.419], [0.105, 2.119, 9.393], [4.476, 9.098, 7.637], [4.678, 9.109, 11.979], [7.927, 3.803, 6.671], [4.009, 6.535, 12.521], [8.487, 1.21, 6.868], [1.219, 4.051, 10.926], [1.27, 3.196, 9.552], [0.017, 8.71, 9.043], [10.212, 9.2, 12.568], [3.513, 2.834, 6.078], [0.839, 1.596, 12.195], [8.765, 3.896, 10.494], [0.571, 7.324, 5.633], [4.574, 1.642, 6.451], [4.758, 7.742, 8.471], [5.962, 2.924, 11.703], [1.85, 0.327, 12.214], [5.853, 0.147, 9.988], [6.184, 1.698, 12.691], [0.358, 5.767, 6.072], [9.18, 2.877, 9.315], [0.91, 9.136, 10.313], [5.62, 6.753, 7.534], [9.351, 6.058, 8.597], [2.001, 5.389, 10.45], [8.501, 5.288, 9.738], [4.083, 9.208, 6.057], [4.547, 5.334, 10.14], [3.813, 8.125, 12.98], [9.804, 0.37, 7.291], [9.719, 7.373, 9.461], [4.896, 7.964, 5.332], [0.142, 5.61, 7.692], [4.504, 1.344, 8.055], [6.565, 2.619, 15.012], [6.508, 6.224, 11.924], [0.369, 1.413, 7.995], [4.37, 0.25, 5.633], [5.052, 5.672, 11.663], [9.456, 5.36, 5.336], [4.159, 8.276, 14.529], [3.315, 7.041, 8.638], [1.168, 9.351, 11.936], [5.643, 1.422, 14.283], [8.207, 6.273, 7.484], [3.06, 4.377, 6.391], [7.349, 2.369, 7.08], [7.789, 6.926, 20.286], [9.426, 4.873, 24.615], [5.93, 7.68, 24.67], [9.739, 0.013, 17.071], [0.68, 8.831, 24.239], [9.428, 10.123, 24.616], [7.677, 3.58, 24.244], [0.109, 2.126, 17.263], [0.678, 7.361, 22.848], [0.677, 4.837, 22.657], [2.427, 4.873, 24.61], [0.388, 0.048, 18.766], [0.268, 5.902, 18.652], [2.428, 0.997, 23.14], [8.707, 8.826, 20.234], [7.68, 8.83, 24.243], [5.925, 2.43, 24.671], [5.927, 0.994, 23.146], [0.678, 3.581, 24.238], [7.676, 2.11, 22.857], [2.905, 1.004, 17.602], [2.429, 6.247, 23.14], [6.667, 5.314, 17.88], [4.186, 10.086, 22.658], [1.65, 8.381, 19.804], [2.429, 7.683, 24.666], [4.184, 4.837, 22.659], [4.178, 3.581, 24.241], [5.001, 5.208, 19.09], [4.842, 9.634, 18.676], [3.613, 4.603, 17.728], [7.679, 7.36, 22.854], [0.827, 10.078, 15.978], [6.183, 2.807, 18.47], [7.677, 4.834, 22.66], [0.566, 9.787, 20.578], [8.783, 6.988, 15.583], [7.349, 2.108, 16.94], [4.181, 7.361, 22.852], [9.426, 0.995, 23.143], [1.966, 0.794, 20.696], [8.261, 4.033, 16.98], [8.079, 0.7, 18.386], [6.034, 6.523, 21.117], [7.677, 10.085, 22.661], [4.722, 1.124, 18.544], [5.928, 4.871, 24.617], [9.254, 8.512, 16.95], [6.069, 1.088, 20.756], [2.409, 5.996, 20.995], [0.676, 10.086, 22.656], [-0.054, 4.3, 17.423], [9.431, 7.682, 24.666], [7.841, 0.125, 20.308], [4.182, 8.831, 24.241], [0.676, 2.11, 22.849], [0.681, 5.254, 20.503], [7.729, 5.011, 19.552], [5.682, 0.89, 16.842], [9.55, 6.248, 21.082], [5.93, 6.244, 23.144], [4.179, 2.112, 22.851], [9.427, 6.246, 23.142], [5.929, 10.121, 24.619], [2.43, 10.124, 24.609], [8.444, 5.701, 14.016], [2.426, 2.433, 24.664], [0.594, 3.528, 19.468], [1.593, 1.824, 18.956], [1.887, 3.956, 16.834], [9.428, 2.432, 24.668], [9.469, 0.862, 21.028], [4.096, 7.577, 19.959], [1.216, 7.826, 17.377], [8.343, 8.405, 14.282], [6.93, 6.503, 16.11], [6.437, 4.862, 14.503], [5.865, 3.711, 20.76], [6.777, 7.252, 18.568], [8.648, 7.202, 12.114], [6.284, -0.048, 14.446], [8.53, 0.861, 15.745], [4.089, 1.654, 14.439], [-0.093, 5.925, 16.131], [1.905, 1.633, 15.394], [3.195, 6.55, 17.786], [3.482, 2.902, 19.139], [2.236, 8.315, 12.55], [8.471, 0.042, 13.549], [5.13, 4.621, 16.481], [5.756, 8.947, 16.314], [1.716, 3.018, 12.08]]}, "notes_on_the_results": {"known_limit": "Where our DFT code holds a lanthanide's 4f shell in the core, it uses pslibrary's PAW files with an added f projector. That projector was set by agreement with VASP, so a repeat in VASP isn't wholly independent. "}, "run_times": ["melt and quench of 2 cells with the learned potential PET-MAD, 64 runs (164 atoms): 2,032 to 6,404 s each on 4 vCPUs (AMD EPYC, Intel Xeon).", "r²SCAN relaxation in our DFT code, 127 runs (164 atoms): 385 to 2,608 s each on 16 vCPUs (AMD EPYC, Intel Xeon).", "HSE06 single point in our DFT code, 4 runs (164 atoms): 927 to 1,540 s each on 16 vCPUs (AMD EPYC)."]}